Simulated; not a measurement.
{"formula": "Co2Ge3S3", "space_group": "R-3", "property": "band gap", "method": {"name": "HSE06, without phonons or spin–orbit coupling, but for the values that name the coupling", "program": "dft", "known_error": "In our tests on eight compounds of Cr, Fe, Co or Ni without moments, HSE06's gap was always wider than the measured one, by 0.5 to 2.3 eV, about as much as it lay above plain r²SCAN's."}, "notes": ["If this gap lies between the filled and the empty d levels of Co, HSE06 may overstate it, since in pyrite it sets such levels over 1 eV farther apart than GW does (Zhang and Jiang, 2021, Front. Chem. 9, 747972).", "Coordinates of k are in the reciprocal axes of the conventional cell."], "structure": {"cell": {"a": 11.304, "c": 13.877}, "sites": [["Co", "6c", 0, 0, 0.2447], ["Co", "18f", 0.0004, 0.4981, 0.7563], ["Ge", "18f", 0.0109, 0.8376, 0.3396], ["Ge", "18f", 0.0602, 0.4557, 0.6057], ["S", "18f", 0.0189, 0.8381, 0.8345], ["S", "18f", 0.0538, 0.4529, 0.1002]], "relaxed_in": "r²SCAN", "starting_structure": "a calculated one from the Materials Project"}, "values": {"band_gap_eV": 1.19, "gap_type": "indirect", "valence_top_at": "Γ", "conduction_bottom_at": "zone-boundary point k = (0, 0, 1.5)", "least_direct_gap_eV": 1.4, "least_direct_gap_at": "Γ", "band_gap_with_spin_orbit_eV": 1.19}, "ground_state": {"method": "r²SCAN", "program": "dft", "energy_above_hull_meV_per_atom": 0, "band_gap_eV": 0.75, "magnetic_order": "none"}, "notes_on_the_results": {"notes": ["Spin–orbit coupling doesn't change the gap in r²SCAN on this structure, and so is taken not to change HSE06's."]}, "run_times": {"this_property": ["HSE06 single point with band energies (32 atoms, 32 k-points, bands at 1 k-point): 50 s on 32 vCPUs (AMD EPYC).", "HSE06 single point (32 atoms, 32 k-points): 4.5 min on 16 vCPUs (AMD EPYC).", "r²SCAN+SOC single point with band energies (32 atoms, 32 k-points, with a search for the band edges over many further k-points): 38 s on 16 vCPUs (Intel Xeon).", "Together these used 1.8 vCPU-hours.", "Of these, the runs added for a study of the band edges with spin–orbit coupling (methods run: r²SCAN+SOC) used 10 vCPU-minutes.", "A calculation may also rest on runs that weren't added for it."]}}